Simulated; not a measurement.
{"formula": "AlV3O9", "space_group": "C2/c", "property": "point defect", "of": {"defect": "Si on Al's site"}, "method": {"name": "r²SCAN supercell at one k-point, searched from several starting structures in PBEsol, relaxed in VASP, given its energies by single points in our DFT code, corrected for its size, and set against HSE06's band edges", "program": "VASP 6.6.1 for the supercells' structures, with our DFT code for their energies, our DFT code for the band edges and the permittivity, and pydefect 0.10.1 for the correction", "known_error": "Twenty donors' levels were 0.15 eV from measured ones on average, but the seven deeper than 0.1 eV were 0.4 off and the worst 1.4; formation energies were 0.5 eV off for Schottky and Frenkel pairs, nearly all in halides, and a like calculation of neutral oxygen vacancies was 0.8 eV off. All those tests but the oxygen vacancies' had VASP's energies for the supercells, and not our DFT code's. The cells weren't relaxed again in our DFT code, which would usually change the energies only slightly. A capture's relaxation and emission peak are more sensitive to that."}, "notes": ["Charges from +1 to −1 were calculated, in a supercell of 78 atoms whose images lie 9.8 Å apart. There, at one mean-value k-point, away from Γ, VASP relaxed ten defect structures with PBEsol, and then, with r²SCAN, the best at each charge that the defect held. A relaxation stops, often at its first step in the second functional, once it is predicted to gain under 4 meV more in the first or 8 meV in the second, and that gain is counted. One that runs out of steps may have up to 50 meV left. The size correction (after Kumagai and Oba) uses a static permittivity of 8.2 to 9.3 by axis.", "Only the nearest neighbours are listed, so longer bonds may be left out. In such a compound of V, HSE06's gap may be too wide as well as too narrow, and the levels' depths err with it. The edges' error also passes into the formation energies of charged states, and of those with a shallow or localised carrier.", "The remaining notes are on the crystal's structure and ground state.", "In our tests on thirteen oxides of pentavalent V, the gap in r²SCAN was from 13% narrower than the measured one to 30% wider, and more often wider."], "caution": "Some of these results are doubtful; see the notes after them.", "structure": {"cell": {"a": 13.834, "b": 6.854, "c": 9.838, "beta": 125.85}, "sites": [["Al", "4c", 0.25, 0.25, 0], ["V", "4e", 0, 0.4858, 0.25], ["V", "8f", 0.1248, 0.1031, 0.1823], ["O", "4a", 0, 0, 0], ["O", "8f", 0.0734, 0.3337, 0.1939], ["O", "8f", 0.1033, 0.3762, 0.9076], ["O", "8f", 0.1693, 0.0355, 0.8476], ["O", "8f", 0.2333, 0.1294, 0.1586]], "relaxed_in": "r²SCAN", "starting_structure": "a calculated one from the Alexandria database"}, "values": {"host_band_gap_eV": 3.9, "stable_charges": [1, 0], "further_charges_may_be_stable": true, "transition_levels": [{"charges": "+1/0", "above_valence_band_eV": 3.09, "below_conduction_band_eV": 0.81, "kind": "electron localised at the defect"}], "formation_energy_with_fermi_level_at_valence_band_top_eV": {"+1": -1.84, "0": 1.25}, "formation_energy_with_fermi_level_in_mid_gap_eV": 0.11, "growth_for_these_energies": {"favours_the_defect": "most", "chemical_potentials_from_elements_at_0_K_eV": {"Si": -6.26, "Al": -6.37}, "in_equilibrium_with": ["the phases into which the crystal would decompose, in its place", "solid AlVO₄ from the Materials Project", "solid V₂O₅ from our own calculations", "solid SiO₂ from the Materials Project", "solid V₆O₁₃ from the Materials Project"]}, "unpaired_electrons": {"+1": 0, "0": 1}, "capture_of_a_carrier": {"charge_before": 0, "captures": "hole", "zero_phonon_line_eV": 3.09, "relaxation_energy_eV": 0.5, "mean_phonon_energy_meV": 101, "huang_rhys_factor": 5.0, "classical_barrier_to_nonradiative_capture_eV": 3.31, "emission_peak_if_radiative_eV": 2.58, "emission_width_at_300_K_eV": 0.54}}, "ground_state": {"method": "r²SCAN", "program": "our DFT code", "energy_above_hull_meV_per_atom": 7, "magnetic_order": "none"}, "notes_on_the_results": {"notes": ["Aligned by the mean electrostatic potential, HSE06's valence-band top lies 0.72 eV below r²SCAN's, and its conduction-band bottom 0.48 eV above r²SCAN's, whose gap is 2.70 eV with the supercell's settings. Unless it is said below, a deep level stays put while those edges move, so its depth changes by that edge's shift.", "The formation energies and levels are from single points in our DFT code with r²SCAN, at the same k-point, on the structures that VASP relaxed: the perfect cell's and the defect's at a charge of +1, and also as the trapped electron distorts it. The elements' energies are our DFT code's too, as the chemical potentials are. The structures, the spins, the orbitals that decide which states count and the relaxation that follows a capture are VASP's. So are r²SCAN's own gap and band edges above, and the energy by which the perfect crystal traps a carrier, which therefore compares only roughly with the energies here.", "At the level (+1/0) the electron is localised on and around one V (one with 4 O neighbours). Its energy is taken from the orbital that it fills, in the distorted cell with that orbital empty, since r²SCAN would spread it out, and moves with the conduction-band bottom from r²SCAN to HSE06. It isn't known whether the defect can turn negative, since no starting structure put a second electron into the first one's distortion.", "At a charge of +1, it has 6 O at 1.77 to 1.80 Å, where Al had 6 O at 1.88 to 1.92 Å. At a charge of 0 the defect has the localised electron. 43% of its orbital is on one V, with 37% in all on two more V nearby. The first V's 4 bonds to O, of 1.67 to 1.78 Å, lengthen by between 0.01 and 0.05 Å.", "These energies put the crystal 7 meV per atom above its competing phases of other formulas, which is within the functional's error, so it is taken as level with them, which narrows the chemical potentials' range or fixes them.", "At a charge of 0 the defect can capture a hole from the valence-band top, which frees 3.09 eV. The atoms then move, by 1.1 amu^½ Å in mass-weighted distance, and give 0.50 eV to phonons, so the emission peaks at 2.58 eV. Of that relaxation, 0.24 eV is the correction for the cell's size, mostly for the ions' polarisation beyond it. The motion and its forces are only those within the cell. By the forces that set off that motion, the phonons' mean energy is 101 meV, and so the Huang–Rhys factor is 5.0. That makes the band 0.53 eV wide at half its height in the cold, and 0.54 eV at 300 K. The two states' parabolas cross 3.3 eV up, which is the classical barrier to capture without light. Any error in HSE06's gap passes into these energies. Stiff modes rule the phonons' mean energy, so the Huang–Rhys factor is a lower bound. The hole is taken from its band's edge, though by this method it first traps itself in this crystal, by 0.43 eV, which would lower the zero-phonon line by as much. In our tests in GaN, this method's emission peaks were 0.15 to 0.9 eV too low.", "At a charge of −1 the extra electrons spread widely from each of the search's usual starting structures that settled in PBEsol, whose conduction band lies too low. So four distorted starting structures were relaxed again at a k-point where that band lies 0.11 eV higher. None gave a settled structure with those electrons localised in the gap. A DX centre isn't ruled out.", "By this method an electron also traps itself in the perfect crystal, by 0.41 eV, so no more than the rest of its depth binds it to the defect.", "O₂ is taken as no richer than at 1000 K and 1 bar, and all else is at 0 K. With the Fermi level less than 1.84 eV above the valence-band top its energy is below zero, so it would form until it had pushed the Fermi level back."]}, "run_times": {"this_property": ["Our DFT code, r²SCAN single point, 4 runs: from 6 s (26 atoms, 30 k-points) to 28 s (78 atoms, 1 k-point, charged cell) on 4 vCPUs, summing to 80 s.", "Our DFT code, HSE06 single point with band energies (26 atoms, 30 k-points, bands at 2 k-points): 2.6 min on 16 vCPUs (AMD EPYC).", "Our DFT code, r²SCAN single point with band energies (26 atoms, 60 k-points, bands at 4 k-points): 9 s on 16 vCPUs (AMD EPYC).", "Our DFT code, r²SCAN DFPT Γ-point phonons, permittivity and Born charges with their ground state (26 atoms, 45 k-points, further k-points of its own for the field's response): 61 s on 16 vCPUs (AMD EPYC).", "pydefect, finite-size charge corrections, 18 runs: 2 to 4 s each on 4 vCPUs (AMD EPYC), summing to 49 s.", "Our DFT code, r²SCAN single point with band energies (26 atoms, 60 k-points, bands at 13 k-points): 22 s on 4 vCPUs (Intel Xeon).", "Its runs, timed or not, include those on the perfect crystal, and any on an element, but not those behind its hull of competing phases."]}}